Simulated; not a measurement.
{"formula": "Li4GaBr5", "space_group": "P3m1", "property": "band gap", "method": {"name": "HSE06, without phonons or spin–orbit coupling, but for the values that name the coupling", "program": "dft", "known_error": "In our tests on 31 oxides and halides of Zn, Cd, Ga, In, Ge, Sn or Sb, HSE06's gap was nearly always narrower than the measured one, by 0.55 eV on average."}, "values": {"band_gap_eV": 2.92, "gap_type": "indirect", "valence_top_at": "H", "conduction_bottom_at": "M", "least_direct_gap_eV": 3.16, "least_direct_gap_at": "M", "band_gap_with_spin_orbit_eV": 2.85}, "structure": {"cell": {"a": 4.129, "c": 36.328}, "sites": [["Li", "1a", 0, 0, 0], ["Li", "1a", 0, 0, 0.1813], ["Li", "1a", 0, 0, 0.3629], ["Li", "1a", 0, 0, 0.5441], ["Li", "1a", 0, 0, 0.772], ["Li", "1b", "1/3", "2/3", 0.0905], ["Li", "1b", "1/3", "2/3", 0.2721], ["Li", "1b", "1/3", "2/3", 0.4537], ["Ga", "1b", "1/3", "2/3", 0.6607], ["Ga", "1b", "1/3", "2/3", 0.8884], ["Br", "1a", 0, 0, 0.0699], ["Br", "1a", 0, 0, 0.2515], ["Br", "1a", 0, 0, 0.4331], ["Br", "1a", 0, 0, 0.6149], ["Br", "1a", 0, 0, 0.8426], ["Br", "1b", "1/3", "2/3", 0.1607], ["Br", "1b", "1/3", "2/3", 0.3423], ["Br", "1b", "1/3", "2/3", 0.5239], ["Br", "1b", "1/3", "2/3", 0.7502], ["Br", "1b", "1/3", "2/3", 0.9779]], "relaxed_in": "r²SCAN+rVV10", "starting_structure": "a calculated one from the Alexandria database"}, "ground_state": {"method": "r²SCAN+rVV10", "program": "dft", "energy_above_hull_meV_per_atom": 86, "band_gap_eV": 2.28, "magnetic_order": "none"}, "notes_on_the_results": {"notes": ["The gap with spin–orbit coupling is HSE06's, less the 0.07 eV that the coupling takes from the gap in r²SCAN on this structure."]}, "run_times": {"this_property": ["HSE06 single point with band energies (20 atoms, 36 k-points, bands at 4 k-points): 2.0 min on 16 vCPUs (Intel Xeon).", "r²SCAN single point, 2 runs (20 atoms): 13 s (36 k-points) and 16 s (81 k-points) on 4 vCPUs (Intel Xeon).", "r²SCAN single point with band energies, 2 runs (20 atoms, 36 k-points): 4 s (bands at 16 k-points) and 15 s (bands at 28 k-points) on 16 vCPUs.", "r²SCAN+SOC single point with band energies (20 atoms, 36 k-points, with a search for the band edges over many further k-points): 83 s on 16 vCPUs (Intel Xeon).", "Together these used 62 vCPU-minutes.", "Of these, the runs added for a study of the band edges with spin–orbit coupling (methods run: r²SCAN, r²SCAN+SOC) used 29 vCPU-minutes.", "A calculation may also rest on runs that weren't added for it."]}}